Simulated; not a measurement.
{"material": "amorphous Si₉₂Al₈ oxynitride with 30% N", "family": "silicate glasses and oxynitrides", "design": {"base": "Si", "second": "Al", "second_percent": 8, "third": null, "third_percent": 0, "fourth": null, "fourth_percent": 0, "nitrogen": 30}, "nominal_atomic_percent": {"Al": 2.96, "N": 18.91, "O": 44.12, "Si": 34.02}, "method": "One cell of this glass, which learned potentials quenched from the melt and DFT then relaxed. One cell's values scatter about the glass's. Springs kept the hot anions from pairing. So fast a quench leaves more disorder than a real glass has, and the composition may really crystallise or unmix. VASP then calculated the cells in r²SCAN+rVV10 at one k-point, without spin. A cell counts as relaxed if no force is over 0.15 eV/Å. A learned potential proposes how the ions follow a strain or a field, and directions in which it slides are pinned. That can leave one cell's modulus a fifth too high. The moduli are Voigt's averages, an upper bound. Neighbours are counted within 1.32 times the cation's usual distance to its three nearest anions, and their means are over the cations. The mean bond length averages each kind of bond's median. The formation energy is from the elements' crystals and molecules, whose runs had their own cutoff and k-meshes, with no correction. The electrons' responses are plain r²SCAN's. The spectrum is of independent electrons on a finer mesh, with the empty bands raised by HSE06's shift. Tauc's line is fitted where α is 30,000 to 200,000 per cm, and no gap is given where it ends well below the cells' lowest transitions. The index is at 633 nm, from ε∞ in a finite field, with that spectrum's dispersion.", "check_against_measurements": {"summary": "Against measurements on dense films and bulk glasses of oxides and oxynitrides, this method's mean error, and its root-mean-square error in a change, were: density 1% low and 5% (45 cases); Young's modulus 18% low and 21% (29 cases); index 1% high and 3% (34 cases); dielectric constant κ 3% low and 37% (76 cases); Tauc gap 13% low and 23% (31 cases, and 1 with no value). Over amorphous materials of all sorts, they were 1% high and 2% for 50 bond lengths, and 1% high and 13% for 53 coordination numbers. No formation energy or thermal conductivity was compared.", "properties": {"density": {"bar": "met", "least_change_taken_as_resolved": "12%"}, "Young's modulus": {"bar": "missed, with an error in a change of 21% (23% among films), against a bar of 11% and 64% for predicting no change", "least_change_taken_as_resolved": "26%"}, "refractive index": {"bar": "missed, with an error in a change of 4.1% among films, against a bar of 3.5% and 19% for predicting no change", "least_change_taken_as_resolved": "7%"}, "dielectric constant κ": {"bar": "missed, with an error in a change of 37% (45% among films), against a bar of 15% and 90% for predicting no change", "least_change_taken_as_resolved": "57%"}, "Tauc gap": {"bar": "missed, with an error in a change of 23%, against a bar of 9% and 39% for predicting no change", "least_change_taken_as_resolved": "26%"}, "mean bond length": {"bar": "missed, with an error in a change of 2.7% among films, against a bar of 2% and 22% for predicting no change", "least_change_taken_as_resolved": "4%"}, "mean coordination number": {"bar": "missed, with an error in a change of 13% (15% among films), against a bar of 10% and 69% for predicting no change", "least_change_taken_as_resolved": "17%"}}}, "atoms_in_the_cell": {"Al": 3, "N": 19, "O": 44, "Si": 34}, "density_g_per_cm3": 2.421, "mean_coordination": 3.946, "mean_bond_length_angstrom": 1.676, "formation_energy_ev_per_atom": -2.316, "static_dielectric_constant": 5.458, "refractive_index": 1.625, "tauc_gap_ev": 5.552, "electronic_dielectric_constant": 2.59, "hse06_gap_between_levels_at_gamma_ev": 3.462, "failures": ["It gave no elastic constants. They came out unstable, which this method's noise can cause."], "structure_from_the_learned_potential": {"cubic_cell_side_angstrom": 11.139, "positions_angstrom": {"Al": [[5.344, 9.841, 0.066], [5.007, 2.139, 0.583], [10.435, 0.322, 10.894]], "N": [[1.3, 7.125, 2.246], [3.492, 2.793, 10.854], [4.596, 4.764, 3.981], [1.489, 6.968, 10.787], [3.147, 5.115, 1.398], [7.319, 3.807, 3.618], [1.279, 2.756, 1.572], [6.827, 6.137, 5.336], [10.098, 5.874, 9.56], [0.897, 4.389, 10.97], [7.124, 1.986, 0.53], [3.66, 7.508, 9.136], [3.883, 7.629, 1.626], [2.038, 9.14, 8.604], [6.183, 3.995, 6.313], [11.063, 1.918, 10.235], [7.133, 8.386, 6.594], [5.264, 0.252, 1.153], [7.762, 6.034, 8.118]], "O": [[3.39, 4.951, 9.287], [4.648, 2.865, 8.367], [0.648, 0.978, 3.519], [10.582, 5.067, 6.98], [4.956, 1.636, 6.109], [9.724, 8.496, 2.145], [3.456, 3.843, 6.231], [9.249, 10.954, 9.722], [8.038, 8.626, 9.13], [10.868, 2.432, 7.44], [0.563, 10.268, 10.635], [7.852, 8.529, 3.944], [10.306, 6.23, 1.102], [9.671, 10.545, 3.765], [3.973, 9.87, 3.11], [8.85, 3.672, 8.378], [5.031, 3.259, 1.846], [1.118, 0.497, 8.312], [5.836, 5.842, 1.867], [5.244, 5.993, 7.781], [5.354, 7.989, 4.155], [5.368, 6.188, 10.569], [2.728, 7.839, 4.263], [5.392, 0.939, 3.654], [7.01, 10.713, 8.097], [7.505, 1.487, 5.138], [9.657, 3.301, 0.941], [1.091, 6.724, 8.114], [7.762, 10.491, 2.048], [9.377, 2.032, 3.426], [7.83, 4.482, 10.615], [10.156, 0.549, 1.428], [2.449, 2.932, 4.021], [6.127, 8.399, 0.623], [6.958, 10.585, 10.699], [10.945, 6.978, 4.022], [1.944, 5.403, 4.569], [4.217, 10.057, 9.956], [9.178, 3.359, 5.662], [3.047, 1.006, 2.39], [4.719, 9.462, 7.463], [9.791, 7.606, 7.435], [6.088, 10.516, 5.57], [1.979, 2.908, 8.574]], "Si": [[10.251, 0.749, 3.038], [7.027, 0.349, 1.013], [6.242, 9.791, 6.982], [1.975, 7.48, 9.232], [4.663, 4.742, 2.267], [6.274, 4.619, 4.619], [8.729, 9.485, 2.989], [6.558, 5.538, 6.941], [3.371, 3.327, 9.257], [3.787, 9.13, 8.717], [2.478, 6.735, 1.138], [6.79, 7.778, 4.94], [4.391, 0.195, 2.666], [8.608, 5.035, 9.239], [10.681, 6.33, 7.967], [7.901, 10.226, 9.368], [10.737, 7.229, 2.349], [9.846, 3.616, 7.065], [8.188, 7.687, 7.788], [1.483, 6.81, 3.917], [4.821, 3.105, 6.762], [8.146, 3.273, 0.481], [1.219, 10.376, 9.231], [0.052, 2.998, 0.387], [1.82, 1.922, 2.933], [0.639, 2.038, 8.7], [6.021, 0.925, 5.131], [3.993, 8.273, 3.314], [8.3, 2.747, 4.422], [2.356, 3.787, 0.649], [0.083, 5.882, 10.9], [5.357, 7.017, 0.853], [3.108, 4.258, 4.7], [4.519, 6.095, 9.196]]}}, "structure_relaxed_by_dft": {"cubic_cell_side_angstrom": 11.121, "positions_angstrom": {"Al": [[5.34, 9.815, 0.063], [5.006, 2.13, 0.588], [10.406, 0.325, 10.871]], "N": [[1.301, 7.097, 2.242], [3.484, 2.769, 10.844], [4.597, 4.768, 3.973], [1.496, 6.963, 10.759], [3.152, 5.112, 1.389], [7.34, 3.832, 3.563], [1.274, 2.759, 1.586], [6.85, 6.118, 5.317], [10.074, 5.872, 9.553], [0.894, 4.386, 10.966], [7.097, 1.997, 0.577], [3.653, 7.482, 9.064], [3.888, 7.62, 1.625], [2.034, 9.129, 8.578], [6.188, 3.97, 6.271], [11.043, 1.922, 10.232], [7.116, 8.367, 6.582], [5.243, 0.236, 1.148], [7.749, 6.022, 8.111]], "O": [[3.395, 4.933, 9.291], [4.662, 2.855, 8.358], [0.652, 0.979, 3.548], [10.531, 5.068, 6.973], [4.949, 1.605, 6.102], [9.721, 8.491, 2.139], [3.468, 3.829, 6.227], [9.23, 10.952, 9.684], [7.984, 8.616, 9.128], [10.839, 2.443, 7.436], [0.528, 10.225, 10.596], [7.846, 8.505, 3.929], [10.284, 6.217, 1.104], [9.656, 10.528, 3.776], [3.967, 9.853, 3.134], [8.807, 3.665, 8.388], [5.003, 3.241, 1.858], [1.104, 0.505, 8.294], [5.842, 5.824, 1.857], [5.244, 5.939, 7.752], [5.356, 7.958, 4.142], [5.368, 6.202, 10.539], [2.722, 7.819, 4.261], [5.37, 0.953, 3.63], [6.99, 10.711, 8.065], [7.48, 1.508, 5.096], [9.638, 3.309, 0.971], [1.079, 6.721, 8.086], [7.749, 10.477, 2.055], [9.373, 2.032, 3.415], [7.819, 4.494, 10.652], [10.167, 0.542, 1.434], [2.48, 2.922, 4.006], [6.145, 8.39, 0.634], [6.948, 10.581, 10.682], [10.926, 6.966, 4.021], [1.942, 5.383, 4.571], [4.241, 10.011, 9.911], [9.137, 3.364, 5.658], [3.021, 0.983, 2.375], [4.699, 9.461, 7.404], [9.766, 7.618, 7.441], [6.107, 10.489, 5.523], [1.982, 2.903, 8.565]], "Si": [[10.246, 0.743, 3.043], [7.008, 0.356, 1.022], [6.231, 9.779, 6.95], [1.975, 7.467, 9.201], [4.653, 4.735, 2.256], [6.277, 4.621, 4.584], [8.719, 9.472, 2.985], [6.567, 5.509, 6.918], [3.377, 3.308, 9.251], [3.777, 9.108, 8.665], [2.478, 6.727, 1.127], [6.789, 7.758, 4.929], [4.371, 0.188, 2.651], [8.575, 5.03, 9.262], [10.647, 6.331, 7.96], [7.876, 10.226, 9.343], [10.721, 7.213, 2.344], [9.799, 3.613, 7.069], [8.159, 7.677, 7.787], [1.48, 6.788, 3.916], [4.83, 3.08, 6.752], [8.093, 3.323, 0.615], [1.184, 10.349, 9.191], [0.042, 3.0, 0.407], [1.817, 1.917, 2.934], [0.631, 2.045, 8.697], [6.007, 0.916, 5.1], [3.991, 8.253, 3.31], [8.298, 2.756, 4.395], [2.355, 3.778, 0.65], [0.088, 5.875, 10.882], [5.365, 7.01, 0.853], [3.118, 4.248, 4.699], [4.517, 6.08, 9.165]]}}, "run_times": ["melt and quench on the learned potential PET-MAD-S 1.6 (with VASP's single points, to correct its pressure), 6 runs (100 to 103 atoms): 2,829 to 7,179 s each on 4 vCPUs (AMD EPYC, Intel Xeon).", "r²SCAN+rVV10 relaxation in VASP, 6 runs (100 to 103 atoms): 236 to 569 s each on 16 vCPUs (AMD EPYC, Intel Xeon).", "r²SCAN response to a field in VASP, 4 runs (100 atoms): 515 to 3,355 s each on 16 vCPUs (AMD EPYC, Intel Xeon).", "r²SCAN+rVV10 force constants in VASP, 4 runs (100 atoms): 388 to 927 s each on 16 vCPUs (AMD EPYC, Intel Xeon).", "r²SCAN+rVV10 elastic constants in VASP, 5 runs (100 to 103 atoms): 511 to 1,778 s each on 16 vCPUs (AMD EPYC, Intel Xeon).", "HSE06 levels in VASP, 4 runs (100 atoms): 108 to 155 s each on 16 vCPUs (AMD EPYC).", "r²SCAN optical spectrum in VASP, 4 runs (100 atoms): 356 to 507 s each on 16 vCPUs (AMD EPYC, Intel Xeon).", "r²SCAN response to a field in VASP (again, by damped steps, as the Born charges had missed their sum rule), 2 runs (100 atoms): 997 to 1,812 s each on 16 vCPUs (AMD EPYC, Intel Xeon).", "r²SCAN+rVV10 elastic constants in VASP, with no result: 1,084 s on 16 vCPUs (AMD EPYC)."]}